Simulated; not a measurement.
{"formula": "Ba(PF6)2", "space_group": "P-4m2", "property": "refractive index and optical absorption", "method": {"name": "r²SCAN+rVV10 by independent particles, moved to HSE06's gap, without excitons, local fields, phonons or spin–orbit coupling", "program": "dft", "known_error": "In our tests on 54 crystals with direct gaps over 1.2 eV, it missed the refractive index measured below the gap by 3% on average, while Abbe numbers were about a quarter too high, and absorption near the edge was often only half the measured."}, "notes": ["Local fields would lower the index and the absorption most for light polarised perpendicular to its layers. In our tests on four layered semiconductors, that index less the one within the layers was 0.2 to 0.6 too high, so a large birefringence may be half the real one, and a small one many times too small or of the wrong sign.", "The onsets rest on HSE06's gap, which is too narrow in such halides, and leave out excitons, which lower a real edge and so take back part of that error. In our tests on five, that gap lay from 1.5 eV under the measured edge of absorption to 0.3 above it.", "The remaining notes are on the crystal's structure and ground state.", "The gap of a halide in r²SCAN+rVV10 is typically 25 to 35% too narrow, by our tests."], "caution": "The crystal's structure or ground state is in some doubt; see the notes after the results.", "structure": {"cell": {"a": 5.858, "c": 6.434}, "sites": [["Ba", "1a", 0, 0, 0], ["P", "2g", 0, 0.5, 0.2886], ["F", "2g", 0, 0.5, 0.0287], ["F", "2g", 0, 0.5, 0.5317], ["F", "8l", 0.1943, 0.3035, 0.278]], "relaxed_in": "r²SCAN+rVV10", "starting_structure": "a calculated one, made by putting other elements into a structure from the Materials Project or the Crystallography Open Database and relaxing it with the learned potential PET-OMat"}, "values": {"refractive_index_at_long_wavelengths": 1.37, "electronic_permittivity": 1.87, "refractive_index_at_589_nm": 1.37, "birefringence_at_long_wavelengths": 0.001, "birefringence_at_589_nm": 0.002, "abbe_number": 130, "onset_of_direct_absorption_at_1_per_μm_eV": 10.96, "onset_above_band_gap_eV": 0.86, "onset_of_direct_absorption_at_10_per_μm_eV": 11.31, "direct_absorption_at_589_nm_per_μm": 0, "efficiency_of_an_ideal_solar_cell_0.5_μm_thick_by_direct_absorption_percent": 0.0}, "ground_state": {"method": "r²SCAN+rVV10", "program": "dft", "energy_above_hull_meV_per_atom": 17, "magnetic_order": "none"}, "notes_on_the_results": {"notes": ["Every transition is moved up by 1.55 eV, which makes the least direct gap 10.11 eV, as in HSE06. That is also its band gap.", "The transition across r²SCAN+rVV10's least direct gap, at Γ, is forbidden or nearly so: its Kane energy 2|p|²/m is under 0.01 eV. The first transition at that point whose mean Kane energy is 1 eV or more lies 0.88 eV higher.", "Direct absorption that is under 1 per μm, but can still matter in a thick piece, begins at the least direct gap of 10.11 eV.", "The polarisations' onsets lie close together: their spread, from where one reaches 1 per μm to where all do, is 0.05 eV.", "Up to 17 eV, the mean ε₂, smoothed, has peaks of 1.5 at 12.9 eV and 1.2 at 15.0 eV.", "The remaining notes are on the crystal's structure and ground state.", "The crystal's relaxation moved far from the starting structure.", "The crystal lies 17 meV per atom above another structure of this formula, one built by analogy with a form of BaSb₂F₁₂, in space group P1."]}, "run_times": {"this_property": ["HSE06 single point with band energies (15 atoms, 32 k-points, bands at 1 k-point): 16 s on 16 vCPUs (AMD EPYC).", "r²SCAN+rVV10 single point with independent-particle optics, 2 runs (15 atoms, 5×5×5 k-mesh): 14 s (1 k-point for the optics, 46 empty bands) and 94 s (66 empty bands) on 4 vCPUs (AMD EPYC).", "Together these used 11 vCPU-minutes."]}}